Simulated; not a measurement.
{"formula": "Nb4Ir5Sb5", "space_group": "I-4", "property": "refractive index and optical absorption", "method": {"name": "r²SCAN by independent particles, moved to HSE06's gap, without excitons, local fields, phonons or spin–orbit coupling", "program": "dft", "known_error": "In our tests on 54 crystals with direct gaps over 1.2 eV, it missed the refractive index measured below the gap by 3% on average, while Abbe numbers were about a quarter too high, and absorption near the edge was often only half the measured."}, "notes": ["If p, d or f levels of Ir and Sb form a band edge, spin–orbit coupling mixes them, which can brighten a weak or forbidden transition, though not one that parity forbids.", "The onsets share the error of HSE06's gap. In our tests on nine compounds of Pd, Pt or Ir without moments, none an oxide, fluoride or chloride, HSE06 missed the measured gap by 0.3 eV on average, either way.", "Coordinates of k are in the reciprocal axes of the conventional cell."], "caution": "Some of these results are doubtful; see the notes after them.", "values": {"refractive_index_at_long_wavelengths": 4.0, "electronic_permittivity": 16.0, "refractive_index_at_589_nm": 5.14, "refractive_index_at_589_nm_by_polarisation": {"across c": 5.15, "along c": 5.12}, "birefringence_at_long_wavelengths": 0.015, "birefringence_at_589_nm": 0.027, "abbe_number": null, "onset_of_direct_absorption_at_1_per_μm_eV": 1.92, "onset_above_band_gap_eV": 0.61, "onset_of_direct_absorption_at_10_per_μm_eV": 2.06, "direct_absorption_at_589_nm_per_μm": 11, "efficiency_of_an_ideal_solar_cell_0.5_μm_thick_by_direct_absorption_percent": 15.7}, "structure": {"cell": {"a": 9.739, "c": 6.22}, "sites": [["Nb", "8g", 0.0974, 0.1986, 0.2541], ["Ir", "2a", 0, 0, 0], ["Ir", "8g", 0.1084, 0.7144, 0.4763], ["Sb", "2c", 0, 0.5, 0.25], ["Sb", "8g", 0.0892, 0.2182, 0.7573]], "relaxed_in": "r²SCAN", "starting_structure": "a calculated one from the Open Quantum Materials Database"}, "ground_state": {"method": "r²SCAN", "program": "dft", "energy_above_hull_meV_per_atom": 0, "magnetic_order": "none"}, "notes_on_the_results": {"notes": ["Every transition is moved up by 0.50 eV, which makes the least direct gap 1.79 eV, as in HSE06. The band gap in HSE06 is 1.30 eV, and without phonons nothing is absorbed between the two.", "The transition across r²SCAN's least direct gap, at the zone-boundary point k = (0.5, 0.5, 0), is weak: its Kane energy 2|p|²/m is 0.03 eV, as a mean over polarisations (0.05 across c and 0.00 along c). The first transition at that point whose mean Kane energy is 1 eV or more lies 1.25 eV higher.", "Up to 9 eV, the mean ε₂, smoothed, has peaks of 23 at 3.1 eV and 18 at 5.1 eV.", "Light of 589 nm lies above the direct gap, so the index there is the real part of a complex one, which we haven't tested and which can change fast with the wavelength. The mean index rises by 0.5953 from 656 to 486 nm, for an Abbe number of 6.9, which doesn't count, since the crystal absorbs at or near those wavelengths.", "Sunlight (AM1.5G) offers 35.7 mA/cm² above the band gap of 1.30 eV, of which a film 500 nm thick on a mirror, with no reflection at its front, absorbs 17.2 by direct transitions. With only the radiative loss of a perfect absorber with that gap, a film's efficiency would be 15.7%. With so indirect a gap a real film also absorbs with a phonon's help, as silicon does, and could be far more efficient.", "Spin–orbit coupling, which is left out, narrows the least direct gap by 0.12 eV, and may move the onsets by as much.", "The remaining notes are on the crystal's structure and ground state.", "Without spin–orbit coupling, a narrow gap in r²SCAN of a compound of Sb, Te, Hg or Tl can be too wide as well as too narrow."]}, "run_times": {"this_property": ["HSE06 single point with band energies (14 atoms, 81 k-points, bands at 5 k-points): 2.0 min on 16 vCPUs (AMD EPYC).", "r²SCAN single point with independent-particle optics, 2 runs (14 atoms, 108 k-points): 57 s (1 k-point for the optics, 66 empty bands) and 37 min (102 empty bands) on 4 vCPUs (AMD EPYC).", "Together these used 3.1 vCPU-hours."]}}